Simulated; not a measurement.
{"formula": "La6RhIrPt2", "space_group": "R3", "property": "optical response and colour of a metal", "method": {"name": "r²SCAN", "program": "dft", "known_error": "In our tests on 21 metals, its reflectance near 633 nm missed the measured one by 4 percentage points in the median, but by 19 to 28 in copper, TiN and AuAl₂, and in an earlier test by 38 in VN."}, "notes": ["The spectrum is that of independent particles, without local fields or spin–orbit coupling. The free electrons' damping isn't calculated, but taken as 0.1 eV. The transitions between bands are smeared by 0.1 eV, and their lifetimes, which would smooth peaks and dips, are left out.", "A reflectance is a flat surface's at normal incidence, and the colour is that of its mirror reflection in daylight. They and ε are means over polarisations. The film is free-standing and has that mean ε, and the sunlight is AM1.5G. The sphere is far smaller than the wavelength, and a value for a range is a mean over photon energy. The dip is the lowest clear local minimum from 390 to 750 nm, and its place is only rough.", "r²SCAN misplaces the f levels of La, so the transitions from or to them are unreliable.", "The lowest plasmon is taken as the first energy at which ε₁ rises through zero with an ε₂ under 2, or under 5 if that zero is sharp. The strongest peak of energy loss can lie far higher. Over 8 eV ε₁ often grazes zero, so the plasmon can be many eV wide, and another zero could have counted. Its energy hasn't been tested against measurement."], "structure": {"cell": {"a": 7.288, "c": 20.268}, "sites": [["La", "9b", 0.0055, 0.3485, 0], ["La", "9b", 0.0125, 0.6818, 0.8335], ["Rh", "3a", 0, 0, 0.747], ["Ir", "3a", 0, 0, 0.2471], ["Pt", "3a", 0, 0, 0.423], ["Pt", "3a", 0, 0, 0.922]], "relaxed_in": "r²SCAN", "starting_structure": "a calculated one from the Alexandria database"}, "values": {"unscreened_plasma_energy_of_free_electrons_eV": 2.13, "polarisation_of_plasmon_and_onset": "none, as they are those of the mean ε", "lowest_plasmon_eV": 10.85, "interband_onset_eV": null, "reflectance_percent": {"450 nm": 41, "550 nm": 45, "633 nm": 48, "650 nm": 49}, "permittivity_at_633_nm": {"ε1": -0.34, "ε2": 14}, "dip_in_reflectance": {"wavelength_nm": 480, "reflectance_percent": 38}, "interband_ε2": {"0.5 eV": 58, "0.75 eV": 45, "1 eV": 33, "1.25 eV": 27, "1.5 eV": 21, "2 eV": 14, "3 eV": 12, "5 eV": 8.2}, "plasmonic_quality_−ε1/ε2_at_633_nm": 0.02, "colour_CIELAB": {"L*": 73, "a*": 3, "b*": 5, "C*": 6}, "sunlight_absorbed_by_an_opaque_piece_percent": 47, "daylight_through_a_10_nm_film_percent": 35, "width_of_hyperbolic_range_eV": 0.0, "absorption_of_a_small_sphere_in_water_um2_per_um3": {"400 to 700 nm": 18, "700 to 1350 nm": 6.4}, "mean_interband_ε2_from_800_to_2500_nm": 35}, "ground_state": {"method": "r²SCAN", "program": "dft", "energy_above_hull_meV_per_atom": 46, "magnetic_order": "none"}, "notes_on_the_results": {"notes": ["The free electrons' plasma energy is 2.13 eV (2.1 across c and 2.2 along c). The mean ε₁ first rises through zero at 0.43 eV, but with an ε₂ of 71 that is too damped to count as a plasmon. The lowest zero that is sharp, or has little loss, is the plasmon at 10.85 eV.", "The mean ε₂ of the transitions between bands is already over 1 at 0.3 eV, the lowest energy that is looked at, so no onset is given. A clear window, in which it stays under 1 just above the plasmon, is looked for only where the plasmon lies under 5 eV.", "At 633 nm, by axis, ε is 0.12 + 12i across c and −1.2 + 17i along c. Depending on the polarisation, it reflects 46% across c and 52% along c, a contrast of 7 points by the unrounded values.", "The absorption of a small sphere of it in water has no strong, clear peak between 0.5 and 5 eV, but rises to 66 μm² per μm³ by 5 eV. The sphere's plasmon needs ε₁ near −3.5 and a small ε₂.", "From 1.95 eV to 2.46 eV, ε₁ is negative for one polarisation and positive for another, and that is the widest of several such stretches. But to count as hyperbolic it has to be larger in size than ε₂ in both, and no such range is 0.05 eV wide. Within that stretch it comes nearest at 2.34 eV, where ε is 1.6 + 10i across c and −1.9 + 12i along c."]}, "run_times": {"this_property": ["r²SCAN single point with independent-particle optics (10 atoms, 6×6×6 k-mesh, 246 bands, k·p interpolation between the k-points): 5.5 min on 4 vCPUs (AMD EPYC)."]}}